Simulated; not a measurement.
{"formula": "MgAl2O4", "space_group": "Fd-3m", "property": "point defect", "of": {"defect": "F on O's site"}, "method": {"name": "r²SCAN supercell at one k-point, searched from several starting structures in PBEsol, corrected for its size, and set against HSE06's band edges, with the energies of the states that are stable or nearly so from a larger supercell of 182 atoms", "program": "VASP 6.6.1, with our DFT code for the band edges and the permittivity, and pydefect 0.10.1 for the correction", "known_error": "Twenty donors' levels were 0.15 eV from measured ones on average, but the seven deeper than 0.1 eV were 0.4 off and the worst 1.4; formation energies were 0.5 eV off for Schottky and Frenkel pairs, nearly all in halides, and a like calculation of neutral oxygen vacancies was 0.8 eV off; those tests had no larger supercell."}, "notes": ["Charges from +1 to −1 were calculated, in a supercell of 84 atoms whose images lie 9.9 Å apart. There, at one mean-value k-point, away from Γ, VASP relaxed eleven defect structures with PBEsol, and then, with r²SCAN, the best at each charge that the defect held. A relaxation stops, often at its first step in the second functional, once it is predicted to gain under 4 meV more in the first or 8 meV in the second, and that gain is counted. One that runs out of steps may have up to 50 meV left. The size correction (after Kumagai and Oba) uses a static permittivity of 7.9.", "The remaining notes are on the crystal's structure and ground state.", "The gap in r²SCAN is typically 20 to 30% too narrow, by our tests."], "caution": "Some of these results are doubtful; see the notes after them.", "values": {"host_band_gap_eV": 7.18, "stable_charges": [1, -1], "further_charges_may_be_stable": true, "transition_levels": [{"charges": "+1/-1", "above_valence_band_eV": 6.96, "below_conduction_band_eV": 0.22}], "formation_energy_with_fermi_level_at_valence_band_top_eV": {"+1": -3.91, "-1": 10.01}, "formation_energy_with_fermi_level_in_mid_gap_eV": -0.32, "growth_for_these_energies": {"favours_the_defect": "most", "chemical_potentials_from_elements_at_0_K_eV": {"F": -5.39, "O": -5.51}, "in_equilibrium_with": ["elemental Al", "solid Al₂O₃ from the Materials Project", "solid MgF₂ from the Materials Project"]}}, "structure": {"origin_choice": 2, "cell": {"a": 8.085}, "sites": [["Mg", "8a", 0.125, 0.125, 0.125], ["Al", "16d", 0.5, 0.5, 0.5], ["O", "32e", 0.2636, 0.2636, 0.2636]], "relaxed_in": "r²SCAN", "starting_structure": "a measured one from the Crystallography Open Database"}, "ground_state": {"method": "r²SCAN", "program": "our DFT code", "energy_above_hull_meV_per_atom": 0, "magnetic_order": "none"}, "notes_on_the_results": {"notes": ["Aligned by the mean electrostatic potential, HSE06's valence-band top lies 0.86 eV below r²SCAN's, and its conduction-band bottom 0.11 eV above r²SCAN's, whose gap is 6.20 eV with the supercell's settings. Unless it is said below, a deep level stays put while those edges move, so its depth changes by that edge's shift.", "With r²SCAN, VASP also relaxed the states that are stable or nearly so in a larger supercell, of 182 atoms whose images lie 12.8 Å apart, and corrected them likewise. That changed their energies by −0.02 eV at +1 and −0.03 eV at −1. The results include those changes, while the structures and any other state's energy are the first cell's. Counting from the valence-band top, the first cell alone gave (+1/−1) unsettled at 6.96 eV.", "The level (+1/−1) is where those two charges cross, but the charge 0 may be stable between them, since the search for a trapped electron found only one that has at most a quarter of its orbital on any one atom, and whose depth this method can't give. Such a carrier can still be a small polaron that one atom shares with its neighbours. By r²SCAN or r²SCAN+rVV10, with the self-interaction taken out, most that we examined had over two thirds of their orbital on seven atoms. The charge of −1 may not be stable at all, since the state at a charge of 0 may lie lower.", "At a charge of +1, it has 1 Mg at 1.97 Å and 3 Al at 2.10 Å, where O had 3 Al at 1.92 Å and 1 Mg at 1.94 Å. At a charge of −1, it has 2 Mg at 1.88 to 2.03 Å, 2 Al at 2.03 to 2.07 Å and 2 O at 2.24 Å, where O had 3 Al at 1.92 Å and 1 Mg at 1.94 Å, and lies 1.3 Å off the site.", "These further numbers aren't settled. A state at a charge of 0 isn't counted, since a carrier might trap itself more deeply. If it is counted, then by r²SCAN's own states, at +1, 0 and −1, (+1/0) lies 0.08 eV inside the conduction band. At a charge of 0 the search for a trapped electron found one that is bound by 0.68 eV, but only 24% of it lies on its leading atom. The distortion that traps the electron costs 2.41 eV, so that its light would peak at 4.08 eV.", "F₂ and O₂ are taken as no richer than at 1000 K and 1 bar, and all else is at 0 K. With the Fermi level less than 3.91 eV above the valence-band top its energy is below zero, so it would form until it had pushed the Fermi level back.", "Only the nearest neighbours are listed, so longer bonds may be left out. HSE06 often makes so wide a gap too narrow, by a few tenths of an eV or, in the widest, by over 2 eV, so levels may lie further from one edge or both than is given, and one just inside the true gap may be missed. The edges' error also passes into the formation energies of charged states, and of those with a shallow or localised carrier."]}, "run_times": {"this_property": ["Our DFT code, r²SCAN single point (14 atoms, 4×4×4 k-mesh): 5 s on 4 vCPUs (AMD EPYC).", "Our DFT code, HSE06 single point with band energies (14 atoms, 4×4×4 k-mesh, bands at 1 k-point): 14 s on 16 vCPUs (AMD EPYC).", "Our DFT code, r²SCAN single point with band energies (14 atoms, 5×5×5 k-mesh, bands at 4 k-points): 4 s on 4 vCPUs (AMD EPYC).", "Our DFT code, r²SCAN DFPT Γ-point phonons, permittivity and Born charges with their ground state (14 atoms, 4×4×4 k-mesh, 4×4×4 k-mesh for the density and further k-points of its own for the field's response): 30 s on 4 vCPUs (AMD EPYC).", "pydefect, finite-size charge corrections, 15 runs: 2 to 5 s each on 4 vCPUs (AMD EPYC), summing to 45 s.", "Its runs, timed or not, include those on the perfect crystal, and any on an element, but not those behind its hull of competing phases."]}}